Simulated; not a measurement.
{"subject": "Diffusion of V along the Σ5 (310)[001] symmetric tilt boundary of Cu (fcc)", "series": ["Solutes and the host's own atoms diffusing along the Σ5 (310)[001] symmetric tilt boundary of Cu (fcc), in which the moving element changes", "Diffusion of V along grain boundaries of Cu (fcc), in which the boundary changes", "Diffusion of V along the Σ5 (310)[001] symmetric tilt boundary of metals, in which the host changes"], "method": "Plane-wave PAW r²SCAN, at a cutoff of 450 eV, with no spin–orbit coupling, zero-point energy, tunnelling or entropy. The periodic cell has 160 sites and one defect, 9.1 Å from its images. Its size is fixed, as are the atoms at its second boundary, 11.6 Å away. The perfect crystal's cell has 108 sites, and meshes that are about as dense. A learned potential proposed the defect's forms and the hops between them, some of several atoms at once, within about 4.5 Å of the boundary. An optimiser of ours then relaxed on r²SCAN's forces the forms that might be lowest, and the forms and saddles of the lowest routes, aiming at 0.03 eV/Å, on 4 k-points and with a Gaussian smearing of 0.25 eV. It passed by those of the host's hops that the potential, corrected by the case's DFT results, put about 0.3 eV or more under their route's top. Hops in which atoms pass from site to site in a ring round the cell were left out. Each relaxed hop was traced from end to end, in steps that move no atom by more than about 1 Å, so a short one may have no points but its ends and its top. No frequencies were calculated. Each energy is a single point on 32 k-points, with a search for lower electronic states, extrapolated from a smearing of 0.15 eV. There the program solves a few k-points and interpolates to the rest, and the search's trials take a coarser mesh. The other methods are such single points on r²SCAN's deciding structures, on 32 k-points, scaled to their own volume of Cu: PBEsol (360 eV, lengths × 0.9964) and RPBE (360 eV, lengths × 1.0269). Lengths, charges and moments are r²SCAN's. A route is a chain of hops that carries V on without end, at least partly along the named direction, and its migration barrier is its highest point over that defect's lowest form. A guest and its vacancy or extra atom travel together, within about half the cell's width, so routes on which they part are left out. Each activation energy counts from the lowest state in its own cell, so where the boundary binds the mover it can have a higher one than the crystal and still carry more. An activation energy adds the cost of forming that defect from the lowest state of V in the same cell, with the host's atoms taken from or given to the perfect crystal.", "known_errors": "In random cases without a gap, a second search, twice as hard and on another potential, changed the easiest direction's value by 0.03 eV on average (2% of the mean value), and by over 0.1 eV in 4 of 32, and the other direction's by 0.02 eV on average (1% of the mean value), and by over 0.1 eV in 3 of 32. In tests, mostly of metals' grain boundaries, a new search in a cell of about twice the area changed the easiest direction's value by 0.15 eV on average (8% of the mean value), and by over 0.1 eV in 7 of 12, and the other direction's by 0.13 eV on average (6% of the mean value), and by over 0.1 eV in 3 of 11. One ordered boundary or interface at 0 K isn't a real one, which is more disordered and has many routes.", "lab_check": "This sort missed its lab check, of activation energies in metals. Differences between guests in one metal were off by 0.41 eV, or 148% of their measured size. Differences between metals' self-diffusion were off by 0.50 eV, or 54% of their measured size. Most guests' measurements are of the triple product, which includes segregation, and were compared with the route's top over the guest in the perfect crystal. The median of three of our higher-energy boundaries stood for a polycrystal. Each was taken in its easiest direction, though a real polycrystal needs the harder ones too.", "clean_boundary": {"method": "r²SCAN", "crystal": "fcc", "sigma": 5, "disorientation_deg": 36.87, "energy_J_m2": 0.972, "excess_volume_A": 0.33, "work_of_separation_J_m2": 2.82, "roomiest_hole_radius_A": 2.03, "roomiest_hole_radius_in_the_bulk_A": 1.79, "repeat_in_coincidence_cells": 1, "found_by": "A search of 1,189 trials on interatomic potentials, ranked by the learned PET-MAD, varied the grains' slide, the boundary's number of atoms and its repeat, at the crystal's composition. r²SCAN relaxed the lowest candidates, and this is the lowest of those that ended soundly, or the simplest that ties with it."}, "in_the_perfect_crystal": [{"defect": "V on a site", "searched": {"PET-MAD": {"starts": 5, "forms": 1}, "r²SCAN": {"forms": 1}}, "forms": [{"form": "A", "V": {"neighbours_A": {"Cu": [2.56, 2.56, 2.56, 2.56, 2.56, 2.56, 2.56, 2.56, 2.56, 2.56, 2.56, 2.56]}, "next_atom_beyond_those_A": 3.57, "Voronoi_volume_A3": 11.9, "from_the_nearest_Cu_site_A": 0.0, "Bader_charge_e": 1.01, "moment_muB": 2.01}, "over_the_lowest_form_eV": {"r²SCAN": 0.0}}], "lowest_form_over_the_lowest_state_of_V_here_eV": {"r²SCAN": 0.0, "PBEsol": 0.0, "RPBE": 0.0}}, {"defect": "V in place of Cu, with one Cu vacancy", "searched": {"PET-MAD": {"starts": 20, "forms": 4, "paths": 25}, "r²SCAN": {"forms": 8, "paths": 3, "further_tops_looked_at": 4}}, "forms": [{"form": "A", "V": {"neighbours_A": {"Cu": [2.56, 2.56, 2.56, 2.56, 2.56, 2.56, 2.56, 2.57, 2.57, 2.57, 2.57, 2.57]}, "next_atom_beyond_those_A": 3.56, "Voronoi_volume_A3": 11.9, "from_the_nearest_Cu_site_A": 0.01, "Bader_charge_e": 1.01, "moment_muB": 2.01}, "emptiest_Cu_site_before_it_was_emptied": {"neighbours_A": {"Cu": [2.53, 2.53, 2.53, 2.53, 2.53, 2.53, 2.53, 2.53, 2.53, 2.53, 2.53, 2.53]}, "next_atom_beyond_those_A": 3.58, "Voronoi_volume_A3": 11.4}, "nearest_atom_to_that_site_now_A": 2.49, "V_to_that_A": 6.69, "over_the_lowest_form_eV": {"r²SCAN": 0.0}}, {"form": "B", "V": {"neighbours_A": {"Cu": [2.55, 2.56, 2.56, 2.56, 2.56, 2.56, 2.57, 2.57, 2.57, 2.57, 2.58, 2.59]}, "next_atom_beyond_those_A": 3.55, "Voronoi_volume_A3": 11.9, "from_the_nearest_Cu_site_A": 0.02, "Bader_charge_e": 1.01, "moment_muB": 2.02}, "emptiest_Cu_site_before_it_was_emptied": {"neighbours_A": {"Cu": [2.53, 2.53, 2.53, 2.53, 2.53, 2.53, 2.53, 2.53, 2.53, 2.53, 2.53, 2.53]}, "next_atom_beyond_those_A": 3.58, "Voronoi_volume_A3": 11.4}, "nearest_atom_to_that_site_now_A": 2.45, "V_to_that_A": 5.04, "over_the_lowest_form_eV": {"r²SCAN": 0.03}}, {"form": "C", "V": {"neighbours_A": {"Cu": [2.52, 2.52, 2.52, 2.52, 2.56, 2.56, 2.61, 2.61, 2.61, 2.61, 2.64]}, "next_atom_beyond_those_A": 3.42, "Voronoi_volume_A3": 13.1, "from_the_nearest_Cu_site_A": 0.14, "Bader_charge_e": 1.01, "moment_muB": 2.14}, "emptiest_Cu_site_before_it_was_emptied": {"neighbours_A": {"Cu": [2.53, 2.53, 2.53, 2.53, 2.53, 2.53, 2.53, 2.53, 2.53, 2.53, 2.53, 2.53]}, "next_atom_beyond_those_A": 3.58, "Voronoi_volume_A3": 11.4}, "nearest_atom_to_that_site_now_A": 2.39, "V_to_that_A": 2.39, "over_the_lowest_form_eV": {"r²SCAN": 0.03}}, {"form": "D", "V": {"neighbours_A": {"Cu": [2.55, 2.55, 2.55, 2.55, 2.56, 2.56, 2.56, 2.56, 2.56, 2.56, 2.56, 2.56]}, "next_atom_beyond_those_A": 3.56, "Voronoi_volume_A3": 11.8, "from_the_nearest_Cu_site_A": 0.0, "Bader_charge_e": 1.01, "moment_muB": 2.01}, "emptiest_Cu_site_before_it_was_emptied": {"neighbours_A": {"Cu": [2.53, 2.53, 2.53, 2.53, 2.53, 2.53, 2.53, 2.53, 2.53, 2.53, 2.53, 2.53]}, "next_atom_beyond_those_A": 3.58, "Voronoi_volume_A3": 11.4}, "nearest_atom_to_that_site_now_A": 2.49, "V_to_that_A": 3.58, "over_the_lowest_form_eV": {"r²SCAN": 0.05}}], "lowest_form_over_the_lowest_state_of_V_here_eV": {"r²SCAN": 1.14, "PBEsol": 1.24, "RPBE": 0.99}, "main_hops": [{"hop": 1, "between_forms": ["C", "C"], "atoms_that_move_A": [["V", 2.26]], "V_at_the_top": {"neighbours_A": {"Cu": [2.4, 2.4, 2.4, 2.4, 2.75, 2.75, 2.75, 2.75]}, "next_atom_beyond_those_A": 3.28, "Voronoi_volume_A3": 14.9, "Bader_charge_e": 1.05, "moment_muB": 2.29}, "top_over_its_two_ends_eV": {"r²SCAN": [0.59, 0.59]}, "top_over_the_lowest_form_eV": {"r²SCAN": 0.62}}, {"hop": 2, "between_forms": ["D", "C"], "atoms_that_move_A": [["Cu", 2.43]], "Cu_at_the_top": {"neighbours_A": {"Cu": [2.33, 2.33, 2.35, 2.35, 2.68, 2.73, 2.75], "V": [2.71]}, "next_atom_beyond_those_A": 3.27, "Voronoi_volume_A3": 14.4, "Bader_charge_e": 0.01, "moment_muB": 0.03}, "top_over_its_two_ends_eV": {"r²SCAN": [0.71, 0.73]}, "top_over_the_lowest_form_eV": {"r²SCAN": 0.76}}], "lowest_route_in_any_direction": {"hops_in_a_repeat": 5, "repeat_A": 2.53, "highest_hop": 2, "migration_barrier_eV": {"r²SCAN": 0.76, "PBEsol": 0.79, "RPBE": 0.67}}}, {"defect": "V as an interstitial, or on a site beside an interstitial Cu atom", "not_calculated": "The learned potential put this defect's forms, and any routes that it found, over 1 eV above another's."}], "at_the_boundary": [{"defect": "V on a site", "searched": {"PET-MAD": {"starts": 25, "forms": 9}, "r²SCAN": {"forms": 2}}, "forms": [{"form": "A", "V": {"height_A": 0.0, "neighbours_A": {"Cu": [2.65, 2.65, 2.68, 2.69, 2.69, 2.69, 2.83, 2.83, 2.84, 2.84, 2.85, 2.85, 2.87, 2.87]}, "next_atom_beyond_those_A": 3.52, "Voronoi_volume_A3": 14.7, "from_the_nearest_Cu_site_A": 0.04, "Bader_charge_e": 1.07, "moment_muB": 2.43}, "over_the_lowest_form_eV": {"r²SCAN": 0.0}}], "lowest_form_over_the_lowest_state_of_V_here_eV": {"r²SCAN": 0.0, "PBEsol": 0.0, "RPBE": 0.0}}, {"defect": "V in place of Cu, with one Cu vacancy", "searched": {"PET-MAD": {"starts": 202, "forms": 171, "paths": 348}, "r²SCAN": {"forms": 26, "paths": 18, "further_tops_looked_at": 18}}, "forms": [{"form": "A", "V": {"height_A": 0.01, "neighbours_A": {"Cu": [2.63, 2.66, 2.68, 2.68, 2.68, 2.69, 2.82, 2.83, 2.83, 2.83, 2.84, 2.85, 2.87, 2.87]}, "next_atom_beyond_those_A": 3.47, "Voronoi_volume_A3": 14.6, "from_the_nearest_Cu_site_A": 0.04, "Bader_charge_e": 1.07, "moment_muB": 2.42}, "emptiest_Cu_site_before_it_was_emptied": {"height_A": 1.15, "neighbours_A": {"Cu": [2.29, 2.42, 2.44, 2.44, 2.44, 2.51, 2.52, 2.52, 2.65, 2.65]}, "next_atom_beyond_those_A": 3.43, "Voronoi_volume_A3": 11.9}, "nearest_atom_to_that_site_now_A": 1.96, "V_to_that_A": 4.63, "over_the_lowest_form_eV": {"r²SCAN": 0.0}}, {"form": "B", "V": {"height_A": 0.02, "neighbours_A": {"Cu": [2.62, 2.65, 2.66, 2.67, 2.68, 2.78, 2.81, 2.81, 2.81, 2.82, 2.82, 2.83, 2.84]}, "next_atom_beyond_those_A": 3.48, "Voronoi_volume_A3": 14.9, "from_the_nearest_Cu_site_A": 0.05, "Bader_charge_e": 1.04, "moment_muB": 2.47}, "emptiest_Cu_site_before_it_was_emptied": {"height_A": 1.15, "neighbours_A": {"Cu": [2.29, 2.42, 2.44, 2.44, 2.44, 2.51, 2.52, 2.52, 2.65, 2.65]}, "next_atom_beyond_those_A": 3.43, "Voronoi_volume_A3": 11.9}, "nearest_atom_to_that_site_now_A": 2.0, "V_to_that_A": 2.63, "over_the_lowest_form_eV": {"r²SCAN": 0.08}}, {"form": "C", "V": {"height_A": 1.43, "neighbours_A": {"Cu": [2.45, 2.47, 2.56, 2.56, 2.59, 2.61, 2.62, 2.63, 2.64, 2.64, 2.74, 2.95]}, "next_atom_beyond_those_A": 3.49, "Voronoi_volume_A3": 12.9, "from_the_nearest_Cu_site_A": 0.14, "Bader_charge_e": 1.04, "moment_muB": 2.18}, "emptiest_Cu_site_before_it_was_emptied": {"height_A": 1.15, "neighbours_A": {"Cu": [2.29, 2.42, 2.44, 2.44, 2.44, 2.51, 2.52, 2.52, 2.65, 2.65]}, "next_atom_beyond_those_A": 3.43, "Voronoi_volume_A3": 11.9}, "nearest_atom_to_that_site_now_A": 1.94, "V_to_that_A": 4.35, "over_the_lowest_form_eV": {"r²SCAN": 0.51}}, {"form": "D", "V": {"height_A": 2.04, "neighbours_A": {"Cu": [2.44, 2.47, 2.54, 2.55, 2.55, 2.6, 2.65, 2.65, 2.69, 2.77, 2.81]}, "next_atom_beyond_those_A": 3.37, "Voronoi_volume_A3": 13.4, "from_the_nearest_Cu_site_A": 0.16, "Bader_charge_e": 1.01, "moment_muB": 2.2}, "emptiest_Cu_site_before_it_was_emptied": {"height_A": 2.71, "neighbours_A": {"Cu": [2.44, 2.44, 2.5, 2.51, 2.51, 2.52, 2.52, 2.54, 2.56, 2.56, 2.56, 2.89]}, "next_atom_beyond_those_A": 3.55, "Voronoi_volume_A3": 11.6}, "nearest_atom_to_that_site_now_A": 1.95, "V_to_that_A": 2.4, "over_the_lowest_form_eV": {"r²SCAN": 0.83}}, {"form": "E", "V": {"height_A": 2.03, "neighbours_A": {"Cu": [2.42, 2.51, 2.54, 2.55, 2.59, 2.59, 2.65, 2.66, 2.66, 2.78, 2.83]}, "next_atom_beyond_those_A": 3.35, "Voronoi_volume_A3": 13.6, "from_the_nearest_Cu_site_A": 0.17, "Bader_charge_e": 1.01, "moment_muB": 2.22}, "emptiest_Cu_site_before_it_was_emptied": {"height_A": 1.56, "neighbours_A": {"Cu": [2.43, 2.43, 2.52, 2.52, 2.53, 2.53, 2.53, 2.55, 2.55, 2.56, 2.82, 3.13]}, "next_atom_beyond_those_A": 3.55, "Voronoi_volume_A3": 12.2}, "nearest_atom_to_that_site_now_A": 2.18, "V_to_that_A": 2.39, "over_the_lowest_form_eV": {"r²SCAN": 0.87}}, {"form": "F", "V": {"height_A": 2.56, "neighbours_A": {"Cu": [2.43, 2.5, 2.53, 2.54, 2.57, 2.61, 2.63, 2.65, 2.71, 2.73, 2.78]}, "next_atom_beyond_those_A": 3.2, "Voronoi_volume_A3": 13.4, "from_the_nearest_Cu_site_A": 0.25, "Bader_charge_e": 1.01, "moment_muB": 2.19}, "emptiest_Cu_site_before_it_was_emptied": {"height_A": 2.1, "neighbours_A": {"Cu": [2.41, 2.42, 2.51, 2.51, 2.53, 2.53, 2.55, 2.55, 2.55, 2.55, 2.83, 2.83]}, "next_atom_beyond_those_A": 3.56, "Voronoi_volume_A3": 11.8}, "nearest_atom_to_that_site_now_A": 2.1, "V_to_that_A": 2.31, "over_the_lowest_form_eV": {"r²SCAN": 0.9}}], "lowest_form_over_the_lowest_state_of_V_here_eV": {"r²SCAN": 0.7, "PBEsol": 0.76, "RPBE": 0.59}, "main_hops": [{"hop": 1, "between_forms": ["one that isn't listed", "one that isn't listed"], "atoms_that_move_A": [["Cu", 1.99]], "Cu_at_the_top": {"height_A": 0.95, "neighbours_A": {"Cu": [2.36, 2.38, 2.44, 2.45, 2.45]}, "next_atom_beyond_those_A": 2.9, "Voronoi_volume_A3": 14.5, "Bader_charge_e": 0.05, "moment_muB": -0.0}, "top_over_the_lowest_form_eV": {"r²SCAN": 1.09}}, {"hop": 2, "between_forms": ["D", "F"], "atoms_that_move_A": [["V", 2.19]], "V_at_the_top": {"height_A": 2.1, "neighbours_A": {"Cu": [2.4, 2.48, 2.55, 2.61, 2.66, 2.71, 2.73, 2.81, 2.97, 3.05]}, "next_atom_beyond_those_A": 3.21, "Voronoi_volume_A3": 15.3, "Bader_charge_e": 1.03, "moment_muB": 2.39}, "top_over_its_two_ends_eV": {"r²SCAN": [0.35, 0.28]}, "top_over_the_lowest_form_eV": {"r²SCAN": 1.19}}, {"hop": 3, "between_forms": ["C", "E"], "atoms_that_move_A": [["V", 2.43], ["Cu", 2.37]], "V_at_the_top": {"height_A": 1.77, "neighbours_A": {"Cu": [2.36, 2.42, 2.53, 2.6, 2.62, 2.71, 2.75, 2.82, 2.9, 2.91]}, "next_atom_beyond_those_A": 3.2, "Voronoi_volume_A3": 14.8, "Bader_charge_e": 1.02, "moment_muB": 2.32}, "top_over_its_two_ends_eV": {"r²SCAN": [0.72, 0.36]}, "top_over_the_lowest_form_eV": {"r²SCAN": 1.23}}], "lowest_route_along_[001]": {"hops_in_a_repeat": 18, "repeat_A": {"[001]": 3.58, "[1-30]": 0.0}, "highest_hop": 2, "migration_barrier_eV": {"r²SCAN": 1.19, "PBEsol": 1.22, "RPBE": 1.07}}, "lowest_route_along_[1-30]": {"hops_in_a_repeat": 16, "repeat_A": {"[001]": 0.0, "[1-30]": 5.65}, "highest_hop": 3, "migration_barrier_eV": {"r²SCAN": 1.23, "PBEsol": 1.26, "RPBE": 1.09}}}, {"defect": "V as an interstitial, or on a site beside an interstitial Cu atom", "searched": {"PET-MAD": {"starts": 128, "forms": 43, "paths": 384}, "r²SCAN": {"forms": 13, "paths": 9, "further_tops_looked_at": 5}}, "forms": [{"form": "A", "V": {"height_A": 0.01, "neighbours_A": {"Cu": [2.67, 2.67, 2.69, 2.69, 2.69, 2.69, 2.85, 2.85, 2.86, 2.88, 2.88, 2.88, 2.89, 2.89]}, "next_atom_beyond_those_A": 3.47, "Voronoi_volume_A3": 14.9, "from_the_nearest_Cu_site_A": 0.06, "Bader_charge_e": 1.07, "moment_muB": 2.49}, "Cu_atom_farthest_off_a_site": {"height_A": 0.02, "neighbours_A": {"Cu": [2.3, 2.3, 2.31, 2.35, 2.35, 2.36, 2.36, 2.51, 2.51, 2.75, 2.79]}, "next_atom_beyond_those_A": 3.78, "Voronoi_volume_A3": 10.3, "from_the_nearest_Cu_site_A": 1.94}, "V_to_that_A": 3.78, "host_atoms_well_off_their_sites": 1, "over_the_lowest_form_eV": {"r²SCAN": 0.0}}, {"form": "B", "V": {"height_A": 1.68, "neighbours_A": {"Cu": [2.4, 2.48, 2.5, 2.5, 2.52, 2.52, 2.56, 2.56, 2.62, 2.72, 2.73, 2.85]}, "next_atom_beyond_those_A": 3.32, "Voronoi_volume_A3": 12.0, "from_the_nearest_Cu_site_A": 0.15, "Bader_charge_e": 1.02, "moment_muB": 2.0}, "Cu_atom_farthest_off_a_site": {"height_A": 0.18, "neighbours_A": {"Cu": [2.29, 2.3, 2.33, 2.33, 2.37, 2.37, 2.57, 2.61, 2.61], "V": [2.4]}, "next_atom_beyond_those_A": 3.01, "Voronoi_volume_A3": 10.5, "from_the_nearest_Cu_site_A": 1.9}, "V_to_that_A": 2.4, "host_atoms_well_off_their_sites": 1, "over_the_lowest_form_eV": {"r²SCAN": 0.73}}, {"form": "C", "V": {"height_A": 1.09, "neighbours_A": {"Cu": [2.41, 2.42, 2.45, 2.49, 2.49, 2.6, 2.61, 2.61, 2.61, 2.95, 2.95, 3.09]}, "next_atom_beyond_those_A": 3.49, "Voronoi_volume_A3": 12.7, "from_the_nearest_Cu_site_A": 0.34, "Bader_charge_e": 0.99, "moment_muB": 2.13}, "Cu_atom_farthest_off_a_site": {"height_A": 0.04, "neighbours_A": {"Cu": [2.3, 2.31, 2.31, 2.34, 2.34, 2.34, 2.5, 2.54, 2.78, 2.81], "V": [2.45]}, "next_atom_beyond_those_A": 3.76, "Voronoi_volume_A3": 10.4, "from_the_nearest_Cu_site_A": 1.96}, "V_to_that_A": 2.45, "host_atoms_well_off_their_sites": 1, "over_the_lowest_form_eV": {"r²SCAN": 0.87}}, {"form": "D", "V": {"height_A": 1.41, "neighbours_A": {"Cu": [2.44, 2.6, 2.6, 2.61, 2.66, 2.69, 2.7, 2.81, 2.83, 2.98, 3.04]}, "next_atom_beyond_those_A": 3.18, "Voronoi_volume_A3": 14.9, "from_the_nearest_Cu_site_A": 1.19, "Bader_charge_e": 1.04, "moment_muB": 2.46}, "Cu_atom_farthest_off_a_site": {"height_A": 0.37, "neighbours_A": {"Cu": [2.28, 2.33, 2.39, 2.44, 2.44, 2.45, 2.45, 2.5, 2.63], "V": [2.66]}, "next_atom_beyond_those_A": 3.25, "Voronoi_volume_A3": 11.4, "from_the_nearest_Cu_site_A": 1.87}, "V_to_that_A": 2.66, "host_atoms_well_off_their_sites": 3, "over_the_lowest_form_eV": {"r²SCAN": 0.92}}, {"form": "E", "V": {"height_A": 1.72, "neighbours_A": {"Cu": [2.4, 2.42, 2.46, 2.51, 2.53, 2.59, 2.61, 2.62, 2.64, 2.79]}, "next_atom_beyond_those_A": 3.06, "Voronoi_volume_A3": 12.8, "from_the_nearest_Cu_site_A": 1.37, "Bader_charge_e": 0.99, "moment_muB": 2.09}, "Cu_atom_farthest_off_a_site": {"height_A": 1.6, "neighbours_A": {"Cu": [2.35, 2.39, 2.39, 2.41, 2.43, 2.45, 2.62, 2.67, 2.79, 2.96], "V": [2.62]}, "next_atom_beyond_those_A": 3.37, "Voronoi_volume_A3": 12.1, "from_the_nearest_Cu_site_A": 1.38}, "V_to_that_A": 2.62, "host_atoms_well_off_their_sites": 3, "over_the_lowest_form_eV": {"r²SCAN": 1.28}}], "lowest_form_over_the_lowest_state_of_V_here_eV": {"r²SCAN": 0.29, "PBEsol": 0.3, "RPBE": 0.26}, "main_hops": [{"hop": 1, "between_forms": ["C", "one that isn't listed"], "atoms_that_move_A": [["V", 1.56], ["Cu", 1.43], ["Cu", 0.92]], "V_at_the_top": {"height_A": 0.56, "neighbours_A": {"Cu": [2.37, 2.39, 2.4, 2.52, 2.54, 2.56, 2.56, 2.67, 2.69, 2.71]}, "next_atom_beyond_those_A": 3.0, "Voronoi_volume_A3": 12.3, "Bader_charge_e": 1.0, "moment_muB": 1.97}, "top": "Its higher end, as no barrier was found between the two.", "top_over_the_lowest_form_eV": {"r²SCAN": 1.22}}, {"hop": 2, "between_forms": ["C", "D"], "atoms_that_move_A": [["Cu", 1.87], ["Cu", 1.59], ["V", 1.22]], "V_at_the_top": {"height_A": 1.17, "neighbours_A": {"Cu": [2.39, 2.46, 2.48, 2.52, 2.57, 2.68, 2.69, 2.72, 2.83, 2.89]}, "next_atom_beyond_those_A": 3.04, "Voronoi_volume_A3": 13.7, "Bader_charge_e": 1.03, "moment_muB": 2.25}, "top_over_its_two_ends_eV": {"r²SCAN": [0.37, 0.32]}, "top_over_the_lowest_form_eV": {"r²SCAN": 1.24}}, {"hop": 3, "between_forms": ["one that isn't listed", "one that isn't listed"], "atoms_that_move_A": [["Cu", 2.73], ["Cu", 1.94], ["Cu", 1.89]], "Cu_at_the_top": {"height_A": 1.17, "neighbours_A": {"Cu": [2.29, 2.34, 2.34, 2.36, 2.38, 2.4, 2.48, 2.62]}, "next_atom_beyond_those_A": 3.07, "Voronoi_volume_A3": 12.1, "Bader_charge_e": -0.03, "moment_muB": 0.01}, "top_over_the_lowest_form_eV": {"r²SCAN": 1.42}}, {"hop": 4, "between_forms": ["E", "one that isn't listed"], "atoms_that_move_A": [["Cu", 1.36], ["V", 1.34], ["Cu", 1.29], ["Cu", 0.95]], "V_at_the_top": {"height_A": 1.85, "neighbours_A": {"Cu": [2.41, 2.42, 2.46, 2.48, 2.52, 2.61, 2.61, 2.67, 2.69]}, "next_atom_beyond_those_A": 2.97, "Voronoi_volume_A3": 13.0, "Bader_charge_e": 0.99, "moment_muB": 2.18}, "top_over_the_lowest_form_eV": {"r²SCAN": 1.42}}, {"hop": 5, "between_forms": ["B", "E"], "atoms_that_move_A": [["Cu", 1.43], ["V", 1.29], ["Cu", 1.23], ["Cu", 0.94]], "V_at_the_top": {"height_A": 1.64, "neighbours_A": {"Cu": [2.43, 2.45, 2.46, 2.48, 2.5, 2.52, 2.53, 2.66, 2.68, 2.88, 3.09, 3.16]}, "next_atom_beyond_those_A": 3.5, "Voronoi_volume_A3": 12.7, "Bader_charge_e": 1.0, "moment_muB": 2.07}, "top_over_its_two_ends_eV": {"r²SCAN": [0.74, 0.19]}, "top_over_the_lowest_form_eV": {"r²SCAN": 1.47}}], "lowest_route_along_[001]": {"hops_in_a_repeat": 7, "repeat_A": {"[001]": 3.58, "[1-30]": 0.0}, "highest_hop": 2, "migration_barrier_eV": {"r²SCAN": 1.24, "PBEsol": 1.17, "RPBE": 1.03}}, "lowest_route_along_[1-30]": {"hops_in_a_repeat": 9, "repeat_A": {"[001]": 0.0, "[1-30]": 5.65}, "highest_hop": 5, "migration_barrier_eV": {"r²SCAN": 1.47, "PBEsol": 1.37, "RPBE": 1.21}}}], "result": {"in the perfect crystal": {"carried_in_r²SCAN_by": "V in place of Cu, with one Cu vacancy", "activation_energy_eV": {"r²SCAN": 1.91, "PBEsol": 2.03, "RPBE": 1.66}}, "along [001]": {"carried_in_r²SCAN_by": "V as an interstitial, or on a site beside an interstitial Cu atom", "activation_energy_eV": {"r²SCAN": 1.53, "PBEsol": 1.47, "RPBE": 1.3}}, "along [1-30]": {"carried_in_r²SCAN_by": "V as an interstitial, or on a site beside an interstitial Cu atom", "activation_energy_eV": {"r²SCAN": 1.76, "PBEsol": 1.66, "RPBE": 1.47}}, "segregation_energy_eV_negative_if_bound": {"r²SCAN": -0.65, "PBEsol": -0.52, "RPBE": -0.46}, "easiest_top_over_the_lowest_state_in_the_perfect_crystal_eV": {"r²SCAN": 0.88, "PBEsol": 0.95, "RPBE": 0.83}, "easiest_direction_less_the_perfect_crystal_eV": {"r²SCAN": -0.38, "PBEsol": -0.57, "RPBE": -0.36}, "agreement": "The methods agree on the sign. In r²SCAN, PBEsol and RPBE the activation energy is lower along the boundary. They span 0.21 eV, or 37% of the largest.", "with_the_segregation_energy_counted": {"about": "That difference plus the segregation energy is the change in the activation energy of the flux of V, while it's dilute and in equilibrium with the perfect crystal. A strongly bound one soon fills its sites, and then gains less.", "easiest_direction_less_the_perfect_crystal_eV": {"r²SCAN": -1.03, "PBEsol": -1.09, "RPBE": -0.83}, "agreement": "The methods agree on the sign. In r²SCAN, PBEsol and RPBE that flux has a lower activation energy along the boundary. They span 0.26 eV, or 24% of the largest."}, "log10_rates": {"about": "The common logarithm of (kT/h) exp(−E/kT), per second, with that activation energy as E. The prefactor is assumed, and entropies and correlation are left out, so it may be off by a few powers of ten.", "at_100_C": {"easiest direction": {"r²SCAN": -7.8, "PBEsol": -7.0, "RPBE": -4.7, "spread": 3.1}, "perfect crystal": {"r²SCAN": -12.9, "PBEsol": -14.5, "RPBE": -9.5, "spread": 5.0}}, "at_400_C": {"easiest direction": {"r²SCAN": 1.7, "PBEsol": 2.1, "RPBE": 3.4, "spread": 1.7}, "perfect crystal": {"r²SCAN": -1.2, "PBEsol": -2.1, "RPBE": 0.7, "spread": 2.8}}}}, "structures": {"of": "V as an interstitial, or on a site beside an interstitial Cu atom, at the boundary, relaxed in r²SCAN", "cell_A": [[7.1513, 5.6536, 0.0], [-7.1513, 5.6536, 0.0], [0.0, 0.0, 23.2678]], "boundary_at_z_A": 11.63, "symbols": "Cu Cu Cu Cu Cu Cu Cu Cu Cu Cu Cu Cu Cu Cu Cu Cu Cu Cu Cu Cu Cu Cu Cu Cu Cu Cu Cu Cu Cu Cu Cu Cu Cu Cu Cu Cu Cu Cu Cu Cu Cu Cu Cu Cu Cu Cu Cu Cu Cu Cu Cu Cu Cu Cu Cu Cu Cu Cu Cu Cu Cu Cu Cu Cu Cu Cu Cu Cu Cu Cu Cu Cu Cu Cu Cu Cu Cu Cu Cu Cu Cu Cu Cu Cu Cu Cu Cu Cu Cu Cu Cu Cu Cu Cu Cu Cu Cu Cu Cu Cu Cu Cu Cu Cu Cu Cu Cu Cu Cu Cu Cu Cu Cu Cu Cu Cu Cu Cu Cu Cu Cu Cu Cu Cu Cu Cu Cu Cu Cu Cu Cu Cu Cu Cu Cu Cu Cu Cu Cu Cu Cu Cu Cu Cu Cu Cu Cu Cu Cu Cu Cu Cu Cu Cu Cu Cu Cu Cu Cu Cu V", "lowest_form_A": [[-0.89, 10.37, 0.0], [-2.68, 6.55, 0.0], [-2.68, 8.78, 1.15], [-0.89, 7.06, 1.56], [-0.89, 7.06, 21.7], [-2.68, 8.78, 22.12], [2.68, 4.71, 0.0], [0.89, 0.9, 0.0], [0.89, 3.13, 1.15], [2.68, 1.4, 1.56], [2.68, 1.4, 21.7], [0.89, 3.13, 22.12], [2.68, 10.37, 0.0], [0.89, 6.55, 0.0], [0.89, 8.78, 1.15], [2.68, 7.06, 1.56], [2.68, 7.06, 21.7], [0.89, 8.78, 22.12], [6.26, 10.37, 0.0], [4.47, 6.55, 0.0], [4.47, 8.78, 1.15], [6.26, 7.06, 1.56], [6.26, 7.06, 21.7], [4.47, 8.78, 22.12], [-2.68, 11.01, 2.09], [-0.89, 9.35, 2.7], [-2.68, 7.6, 3.28], [-0.89, 5.93, 3.82], [-2.68, 9.89, 4.37], [-0.88, 8.18, 4.96], [-2.67, 6.49, 5.52], [-0.89, 10.45, 6.06], [-2.68, 8.75, 6.61], [-0.86, 7.05, 7.23], [-2.69, 11.0, 7.75], [-0.9, 9.33, 8.31], [-2.7, 7.58, 8.81], [-0.88, 5.89, 9.51], [-2.66, 9.92, 9.99], [-1.08, 8.09, 10.45], [-2.79, 6.5, 11.63], [-0.87, 10.31, 11.63], [-1.1, 8.1, 12.81], [-2.66, 9.93, 13.27], [-0.88, 5.9, 13.75], [-2.7, 7.59, 14.46], [-0.9, 9.34, 14.96], [-2.69, 11.01, 15.52], [-0.86, 7.06, 16.03], [-2.68, 8.76, 16.65], [-0.89, 10.46, 17.2], [-2.67, 6.5, 17.74], [-0.88, 8.19, 18.31], [-2.68, 9.9, 18.89], [-0.89, 5.93, 19.45], [-2.68, 7.61, 19.98], [-0.89, 9.35, 20.57], [-2.68, 11.01, 21.18], [0.89, 5.36, 2.09], [2.68, 3.7, 2.69], [0.89, 1.95, 3.27], [2.69, 0.27, 3.81], [0.9, 4.23, 4.37], [2.68, 2.54, 4.94], [0.9, 0.84, 5.49], [2.67, 4.8, 6.07], [0.9, 3.09, 6.64], [2.67, 1.4, 7.19], [0.9, 5.36, 7.81], [2.68, 3.67, 8.31], [0.9, 1.93, 8.94], [2.72, 0.3, 9.5], [0.9, 4.15, 10.11], [2.78, 2.52, 10.46], [0.9, -1.26, 13.38], [2.78, 4.7, 11.63], [2.79, 2.53, 12.8], [0.9, 4.17, 13.14], [2.72, 0.31, 13.76], [0.9, 1.94, 14.33], [2.67, 3.68, 14.95], [0.9, 5.37, 15.45], [2.67, 1.4, 16.08], [0.9, 3.1, 16.63], [2.67, 4.8, 17.2], [0.9, 0.84, 17.78], [2.68, 2.54, 18.32], [0.9, 4.24, 18.9], [2.69, 0.28, 19.45], [0.9, 1.96, 20.0], [2.68, 3.7, 20.58], [0.9, 5.36, 21.18], [0.89, 11.01, 2.09], [2.68, 9.35, 2.7], [0.9, 7.6, 3.28], [2.68, 5.93, 3.82], [0.9, 9.88, 4.38], [2.68, 8.18, 4.96], [0.9, 6.48, 5.52], [2.69, 10.45, 6.06], [0.9, 8.75, 6.66], [2.66, 7.05, 7.23], [0.9, 11.04, 7.72], [2.69, 9.33, 8.3], [0.9, 7.61, 9.01], [2.68, 5.89, 9.51], [0.9, 10.02, 9.89], [2.88, 8.09, 10.45], [0.9, 6.23, 11.58], [2.67, 10.31, 11.63], [2.9, 8.1, 12.81], [0.9, 8.53, 11.65], [2.68, 5.9, 13.75], [0.9, 7.63, 14.24], [2.69, 9.34, 14.96], [0.9, 11.05, 15.55], [2.66, 7.06, 16.03], [0.9, 8.76, 16.6], [2.69, 10.46, 17.2], [0.9, 6.49, 17.74], [2.68, 8.19, 18.31], [0.9, 9.89, 18.89], [2.68, 5.93, 19.45], [0.9, 7.61, 19.98], [2.68, 9.35, 20.57], [0.9, 11.01, 21.17], [4.47, 11.01, 2.09], [6.26, 9.35, 2.69], [4.47, 7.6, 3.28], [6.25, 5.93, 3.81], [4.47, 9.89, 4.37], [6.26, 8.19, 4.94], [4.46, 6.49, 5.52], [6.28, 10.45, 6.07], [4.47, 8.75, 6.61], [6.28, 7.05, 7.19], [4.48, 11.0, 7.75], [6.27, 9.32, 8.31], [4.49, 7.58, 8.81], [6.23, 5.95, 9.5], [4.46, 9.92, 9.99], [6.16, 8.17, 10.46], [4.58, 6.5, 11.63], [6.17, 10.35, 11.63], [6.16, 8.18, 12.8], [4.46, 9.93, 13.27], [6.23, 5.96, 13.76], [4.5, 7.59, 14.46], [6.28, 9.33, 14.95], [4.49, 11.01, 15.52], [6.28, 7.06, 16.08], [4.48, 8.76, 16.65], [6.28, 10.46, 17.2], [4.46, 6.49, 17.74], [6.26, 8.2, 18.32], [4.47, 9.9, 18.9], [6.25, 5.93, 19.45], [4.47, 7.61, 19.98], [6.26, 9.35, 20.58], [4.47, 11.01, 21.18], [0.9, 1.0, 11.64]], "top_of_the_easiest_route_A": [[-0.89, 10.37, 0.0], [-2.68, 6.55, 0.0], [-2.68, 8.78, 1.15], [-0.89, 7.06, 1.56], [-0.89, 7.06, 21.7], [-2.68, 8.78, 22.12], [2.68, 4.71, 0.0], [0.89, 0.9, 0.0], [0.89, 3.13, 1.15], [2.68, 1.4, 1.56], [2.68, 1.4, 21.7], [0.89, 3.13, 22.12], [2.68, 10.37, 0.0], [0.89, 6.55, 0.0], [0.89, 8.78, 1.15], [2.68, 7.06, 1.56], [2.68, 7.06, 21.7], [0.89, 8.78, 22.12], [6.26, 10.37, 0.0], [4.47, 6.55, 0.0], [4.47, 8.78, 1.15], [6.26, 7.06, 1.56], [6.26, 7.06, 21.7], [4.47, 8.78, 22.12], [-2.68, 11.01, 2.08], [-0.89, 9.35, 2.69], [-2.67, 7.61, 3.28], [-0.89, 5.94, 3.81], [-2.68, 9.91, 4.34], [-0.87, 8.2, 4.97], [-2.65, 6.52, 5.53], [-0.91, 10.47, 6.06], [-2.69, 8.8, 6.56], [-0.81, 7.07, 7.32], [-2.75, 11.0, 7.77], [-0.9, 9.36, 8.34], [-2.79, 7.69, 8.62], [-0.15, 5.62, 9.7], [-2.68, 9.92, 9.99], [-2.81, 6.46, 12.12], [-0.85, 10.26, 11.59], [-0.93, 8.08, 12.87], [-2.63, 9.81, 13.26], [-0.91, 5.88, 13.88], [-2.72, 7.56, 14.43], [-0.89, 9.29, 15.0], [-2.66, 10.96, 15.52], [-0.89, 7.02, 16.08], [-2.68, 8.72, 16.67], [-0.9, 10.42, 17.24], [-2.68, 6.46, 17.77], [-0.89, 8.16, 18.34], [-2.68, 9.87, 18.91], [-0.9, 5.91, 19.46], [-2.68, 7.59, 20.0], [-0.89, 9.34, 20.58], [-2.68, 11.0, 21.18], [0.89, 5.36, 2.09], [2.68, 3.71, 2.68], [0.89, 1.96, 3.26], [2.69, 0.29, 3.81], [0.9, 4.25, 4.36], [2.68, 2.55, 4.92], [0.88, 0.85, 5.46], [2.68, 4.79, 6.05], [0.89, 3.1, 6.64], [2.61, 1.43, 7.14], [0.98, 5.39, 7.68], [2.54, 3.69, 8.45], [0.85, 1.9, 9.01], [2.73, 0.34, 9.41], [0.9, 3.61, 10.77], [3.01, 2.38, 10.56], [0.82, 1.0, 11.51], [2.82, 4.68, 11.66], [2.59, 2.47, 12.83], [0.9, 4.18, 13.3], [2.62, 0.23, 13.84], [0.87, 1.89, 14.43], [2.68, 3.63, 14.99], [0.9, 5.32, 15.52], [2.66, 1.36, 16.1], [0.89, 3.07, 16.66], [2.69, 4.77, 17.22], [0.89, 0.81, 17.78], [2.68, 2.52, 18.34], [0.89, 4.22, 18.91], [2.68, 0.26, 19.47], [0.89, 1.94, 20.0], [2.68, 3.69, 20.58], [0.89, 5.35, 21.18], [0.89, 11.01, 2.09], [2.68, 9.36, 2.69], [0.9, 7.62, 3.27], [2.68, 5.94, 3.81], [0.89, 9.9, 4.38], [2.68, 8.22, 4.95], [0.9, 6.52, 5.49], [2.7, 10.48, 6.06], [0.9, 8.79, 6.66], [2.66, 7.1, 7.19], [0.88, 11.07, 7.68], [2.75, 9.4, 8.32], [0.98, 7.74, 9.0], [2.61, 5.97, 9.59], [0.89, 10.18, 9.86], [3.15, 8.24, 10.51], [0.95, 6.24, 11.96], [2.63, 10.41, 11.61], [2.77, 8.06, 12.83], [0.9, 9.88, 13.34], [2.74, 5.85, 13.81], [0.93, 7.54, 14.38], [2.68, 9.27, 14.99], [0.88, 10.97, 15.55], [2.7, 7.0, 16.07], [0.9, 8.7, 16.65], [2.68, 10.42, 17.22], [0.9, 6.46, 17.76], [2.68, 8.16, 18.33], [0.9, 9.86, 18.91], [2.68, 5.91, 19.46], [0.9, 7.59, 20.0], [2.68, 9.34, 20.58], [0.9, 11.0, 21.18], [4.47, 11.02, 2.08], [6.26, 9.36, 2.68], [4.47, 7.62, 3.28], [6.25, 5.94, 3.8], [4.48, 9.92, 4.36], [6.26, 8.21, 4.93], [4.46, 6.51, 5.52], [6.29, 10.48, 6.07], [4.49, 8.81, 6.59], [6.27, 7.06, 7.18], [4.53, 11.06, 7.74], [6.32, 9.34, 8.34], [4.46, 7.61, 8.7], [6.14, 5.99, 9.52], [4.58, 10.23, 10.01], [5.89, 8.19, 10.5], [4.56, 6.45, 11.81], [6.15, 10.42, 11.76], [6.3, 8.14, 12.78], [4.41, 9.82, 13.29], [6.27, 5.88, 13.74], [4.52, 7.54, 14.39], [6.25, 9.28, 14.98], [4.45, 10.97, 15.53], [6.26, 7.0, 16.09], [4.47, 8.71, 16.65], [6.25, 10.43, 17.21], [4.47, 6.46, 17.77], [6.25, 8.17, 18.33], [4.47, 9.87, 18.9], [6.26, 5.91, 19.47], [4.47, 7.59, 20.0], [6.26, 9.34, 20.58], [4.47, 11.0, 21.18], [0.93, 8.49, 11.4], [-1.27, 7.7, 10.47]]}, "run_times": ["search for forms and paths on the learned potential PET-MAD, 27 runs (107 to 161 atoms): 1 to 2,191 s each on 8 vCPUs (AMD EPYC, AMD EPYC 9755, Intel Xeon).", "search for forms and paths on the learned potential PET-MAD, 2 runs (159 to 161 atoms): 2,848 to 3,955 s each on 16 vCPUs (AMD EPYC 9755).", "force constants on the learned potential PET-MAD, from which DFT's optimiser starts, 32 runs (159 to 161 atoms): 58 to 306 s each on 8 vCPUs (AMD EPYC 9755).", "r²SCAN relaxations of forms, paths and saddles in the DFT code, 37 runs (159 to 161 atoms): 26 to 232 s each on one H100.", "r²SCAN single point, with a search for lower electronic states, in the DFT code, 27 runs (107 to 161 atoms): 31 to 61 s each on one H100.", "PBEsol stresses of the perfect crystal, for its lattice, in the DFT code (1 atoms): 4 s on 16 vCPUs (AMD EPYC).", "PBEsol single point, with a search for lower electronic states, in the DFT code, 13 runs (107 to 161 atoms): 20 to 50 s each on one H100.", "RPBE stresses of the perfect crystal, for its lattice, in the DFT code (1 atoms): 5 s on 16 vCPUs (AMD EPYC).", "RPBE single point, with a search for lower electronic states, in the DFT code, 13 runs (107 to 161 atoms): 22 to 38 s each on one H100.", "r²SCAN single point, with a search for lower electronic states, in the DFT code, 2 runs (108 to 160 atoms): 371 to 796 s each on 16 vCPUs (AMD EPYC).", "PBEsol single point, with a search for lower electronic states, in the DFT code (160 atoms): 453 s on 16 vCPUs (AMD EPYC).", "RPBE single point, with a search for lower electronic states, in the DFT code (160 atoms): 482 s on 16 vCPUs (AMD EPYC).", "r²SCAN relaxations of forms, paths and saddles in the DFT code, 17 runs (107 to 108 atoms): 295 to 1,580 s each on 8 vCPUs (AMD EPYC 9755).", "PBEsol single point, with a search for lower electronic states, in the DFT code (108 atoms): 311 s on 8 vCPUs (AMD EPYC).", "RPBE single point, with a search for lower electronic states, in the DFT code (108 atoms): 339 s on 8 vCPUs (AMD EPYC)."]}